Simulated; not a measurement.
{"formula": "Pb3ZrTi2O9", "space_group": "Cm", "property": "point defect", "of": {"defect": "N on O's site", "site": ["O", "4b", 0.1962, 0.2527, -0.0254]}, "method": {"name": "r²SCAN supercell at one k-point, searched from several starting structures in PBEsol, relaxed in VASP, given its energies by single points in our DFT code, corrected for its size, and set against HSE06's band edges", "program": "VASP 6.6.1 for the supercells' structures, with our DFT code for their energies, our DFT code for the band edges and the permittivity, and pydefect 0.10.1 for the correction", "known_error": "Twenty-four acceptors' levels were 0.26 eV from measured ones on average, and mostly too deep; formation energies were 0.5 eV off for Schottky and Frenkel pairs, nearly all in halides, and a like calculation of neutral oxygen vacancies was 0.8 eV off. All those tests but the oxygen vacancies' had VASP's energies for the supercells, and not our DFT code's. The cells weren't relaxed again in our DFT code, which would usually change the energies only slightly. A capture's relaxation and emission peak are more sensitive to that."}, "notes": ["N₂ and O₂ are taken as no richer than at 1000 K and 1 bar, and all else is at 0 K.", "Only the nearest neighbours are listed, so longer bonds may be left out. In such a compound of Pb and Ti, HSE06's gap may be too wide as well as too narrow, and the levels' depths err with it. The edges' error also passes into the formation energies of charged states, and of those with a shallow or localised carrier.", "The remaining notes are on the crystal's structure and ground state.", "The gap in r²SCAN is typically 20 to 30% too narrow, by our tests."], "values": {"host_band_gap_eV": 3.38, "stable_charges": null, "transition_levels": [{"charges": "+3/+2", "above_valence_band_eV": null, "below_conduction_band_eV": null}, {"charges": "+2/-1", "above_valence_band_eV": null, "below_conduction_band_eV": null}], "formation_energy_with_fermi_level_at_valence_band_top_eV": {"+3": null, "+2": null, "+1": null, "0": 3.6, "-1": 4.32}, "formation_energy_with_fermi_level_in_mid_gap_eV": 2.62, "growth_for_these_energies": {"favours_the_defect": "most", "chemical_potentials_from_elements_at_0_K_eV": {"N": -1.03, "O": -2.5}, "in_equilibrium_with": ["the phases into which the crystal would decompose, in its place", "N₂ gas at 1000 K and 1 bar", "elemental Pb", "solid PbO from the Materials Project"]}, "unpaired_electrons": {"+3": null, "+2": null, "-1": 0}, "capture_of_a_carrier": {"charge_before": 0, "captures": "electron", "zero_phonon_line_eV": 2.67, "relaxation_energy_eV": null, "mean_phonon_energy_meV": null, "huang_rhys_factor": null, "classical_barrier_to_nonradiative_capture_eV": null, "emission_peak_if_radiative_eV": null, "emission_width_at_300_K_eV": null}}, "structure": {"cell": {"a": 10.277, "b": 5.603, "c": 7.035, "beta": 85.87}, "sites": [["Pb", "2a", 0, 0, 0], ["Pb", "2a", 0.3346, 0, 0.3257], ["Pb", "2a", 0.6577, 0, 0.6918], ["Zr", "2a", 0.976, 0, 0.4957], ["Ti", "2a", 0.3055, 0, 0.8242], ["Ti", "2a", 0.6511, 0, 0.1651], ["O", "2a", 0.1192, 0, 0.6615], ["O", "2a", 0.4409, 0, -0.0332], ["O", "2a", 0.7878, 0, 0.3039], ["O", "4b", 0.0345, 0.2623, 0.297], ["O", "4b", 0.1962, 0.2527, -0.0254], ["O", "4b", 0.358, 0.2449, 0.6414]], "relaxed_in": "r²SCAN", "starting_structure": "a calculated one from the Materials Project"}, "ground_state": {"method": "r²SCAN", "program": "our DFT code", "energy_above_hull_meV_per_atom": 20, "magnetic_order": "none"}, "notes_on_the_results": {"notes": ["Charges from +3 to −1 were calculated, in a supercell of 90 atoms whose images lie 10.3 Å apart. There, at one mean-value k-point, away from Γ, VASP relaxed 21 defect structures with PBEsol, and then, with r²SCAN, the best at each charge that the defect held. A relaxation stops, often at its first step in the second functional, once it is predicted to gain under 4 meV more in the first or 8 meV in the second, and that gain is counted. One that runs out of steps may have up to 50 meV left. The size correction (after Kumagai and Oba) uses a static permittivity of 22 to 172 by axis. Of three sites it is on the one that is lowest at a charge of −1, by 0.09 and 0.39 eV in PBEsol. Its other charges were started only there, and on another site its levels may differ. Of the six sites that O has, only three were calculated.", "Aligned by the mean electrostatic potential, HSE06's valence-band top lies 0.40 eV below r²SCAN's, and its conduction-band bottom 0.51 eV above r²SCAN's, whose gap is 2.48 eV with the supercell's settings. These values leave out spin–orbit coupling, which narrows the ground state's gap by 0.03 eV. Unless it is said below, a deep level stays put while those edges move, so its depth changes by that edge's shift.", "The formation energies and levels are from single points in our DFT code with r²SCAN, at the same k-point, on the structures that VASP relaxed: the perfect cell's and the defect's at charges of +3, +2, +1, 0 and −1, and also as the trapped hole distorts it. The elements' energies are our DFT code's too, as the chemical potentials are. The structures, the spins, the orbitals that decide which states count and the relaxation that follows a capture are VASP's. So are r²SCAN's own gap and band edges above, and the energy by which the perfect crystal traps a carrier, which therefore compares only roughly with the energies here.", "At a charge of −1, it has 2 Ti at 1.93 to 1.98 Å, where O had 2 Ti at 1.96 to 2.05 Å. At a charge of +2, with one unpaired electron and 59% of the atoms' spin on one N, it has 1 O at 1.38 Å and 1 Ti at 2.00 Å, where O had 2 Ti at 1.96 to 2.05 Å (of which 1 Ti is now 2.98 Å away), and lies 1.2 Å off the site. At a charge of +3, it has 1 O at 1.31 Å and 1 Ti at 2.07 Å, where O had 2 Ti at 1.96 to 2.05 Å (of which 1 Ti is now 3.18 Å away), and lies 1.5 Å off the site.", "These energies put the crystal 20 meV per atom above its competing phases of other formulas, which is within the functional's error, so it is taken as level with them, which narrows the chemical potentials' range or fixes them.", "At a charge of 0 the defect can capture an electron from the conduction-band bottom, which frees 2.67 eV. The energy that the atoms then give to phonons is too sensitive to the small forces that were left on the initial structure, so it isn't given, and nor is what follows from it. Any error in HSE06's gap passes into these energies. This capture is at the level (0/−1), 0.72 eV above the valence-band top and 2.67 eV below the conduction-band bottom. That isn't among the levels above, since the state at a charge of 0 didn't come out stable. In that state, with one unpaired electron and 62% of the atoms' spin on one N, it has 2 Ti at 2.05 Å, where O had 2 Ti at 1.96 to 2.05 Å. The electron is taken from its band's edge, though by this method it first traps itself in this crystal, by 0.20 eV, which would lower the zero-phonon line by as much.", "With two or more holes, this defect may have a lower structure than the search found, since the atoms around it can then bond or move in more ways than were tried. So the values that this is likeliest to change aren't given, and the others are for the structures that were found."]}, "run_times": {"this_property": ["Our DFT code, r²SCAN single point (15 atoms, 48 k-points): 14 s on 4 vCPUs (Intel Xeon).", "Our DFT code, HSE06 single point with band energies (15 atoms, 48 k-points, bands at 4 k-points): 63 s on 16 vCPUs (AMD EPYC).", "Our DFT code, r²SCAN single point with band energies (15 atoms, 90 k-points, bands at 4 k-points): 22 s on 4 vCPUs (Intel Xeon).", "Our DFT code, r²SCAN DFPT Γ-point phonons, permittivity and Born charges with their ground state (15 atoms, 48 k-points, further k-points of its own for the field's response): 40 s on 16 vCPUs (AMD EPYC).", "Our DFT code, r²SCAN DFPT Γ-point phonons with their ground state (15 atoms, 240 k-points): 98 s on 16 vCPUs (AMD EPYC).", "pydefect, finite-size charge corrections, 35 runs: 2 to 5 s each on 4 vCPUs (AMD EPYC), summing to 1.9 min.", "Our DFT code, r²SCAN single point, 7 runs (90 atoms, 1 k-point): from 40 s (charged cell) to 98 s (spin-polarised) on 4 vCPUs (Intel Xeon), summing to 7.5 min.", "Our DFT code, r²SCAN single point with band energies (15 atoms, 90 k-points, bands at 16 k-points): 23 s on 4 vCPUs (Intel Xeon).", "Its runs, timed or not, include those on the perfect crystal, and any on an element, but not those behind its hull of competing phases."]}}